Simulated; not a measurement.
{"formula": "Sr2CoTaO6", "space_group": "Fm-3m", "property": "point defect", "of": {"defect": "Ta on Sr's site"}, "method": {"name": "r²SCAN supercell at one k-point, searched from several starting structures in PBEsol, relaxed in VASP, given its energies by single points in our DFT code, corrected for its size, and set against HSE06's band edges", "program": "VASP 6.6.1 for the supercells' structures, with our DFT code for their energies, our DFT code for the band edges and the permittivity, and pydefect 0.10.1 for the correction", "known_error": "This sort of defect wasn't checked systematically, but donors' levels deeper than 0.1 eV were 0.4 eV from measured ones on average, and anion vacancies' 0.6 eV; formation energies were 0.5 eV off for Schottky and Frenkel pairs, nearly all in halides, and a like calculation of neutral oxygen vacancies was 0.8 eV off. All those tests but the oxygen vacancies' had VASP's energies for the supercells, and not our DFT code's. The cells weren't relaxed again in our DFT code, which would usually change the energies only slightly. A capture's relaxation and emission peak are more sensitive to that."}, "notes": ["Where Ta has a partly filled d or f shell, its levels are less sure, since r²SCAN misplaces such a shell.", "The remaining notes are on the crystal's structure and ground state.", "The gap in r²SCAN is typically 20 to 30% too narrow, by our tests."], "caution": "Some of these results are doubtful; see the notes after them.", "values": {"host_band_gap_eV": 3.98, "stable_charges": [3, 2, 1, 0], "further_charges_may_be_stable": true, "transition_levels": [{"charges": "+3/+2", "above_valence_band_eV": null, "below_conduction_band_eV": null}, {"charges": "+2/+1", "above_valence_band_eV": 2.73, "below_conduction_band_eV": 1.25}, {"charges": "+1/0", "above_valence_band_eV": null, "below_conduction_band_eV": null}], "formation_energy_with_fermi_level_at_valence_band_top_eV": {"+3": null, "+2": 0.77, "+1": 3.49, "0": null}, "formation_energy_with_fermi_level_in_mid_gap_eV": 4.58, "growth_for_these_energies": {"favours_the_defect": "most", "chemical_potentials_from_elements_at_0_K_eV": {"Ta": -6.08, "Sr": -3.95}, "in_equilibrium_with": ["elemental Co", "solid Sr₅Ta₄O₁₅ from the Materials Project", "solid Co₃O₄ from the Materials Project"]}, "opposite_growth": {"chemical_potentials_from_elements_at_0_K_eV": {"Ta": -9.64, "Sr": -5.05}, "in_equilibrium_with": ["O₂ gas at 1000 K and 1 bar", "solid Sr₄CoTaO₈ (structure by analogy)", "solid Sr₅Co₄O₁₂ from the Materials Project"], "adds_to_formation_energy_eV": 2.46}, "unpaired_electrons": {"+3": 0, "+2": 3, "+1": 2}, "capture_of_a_carrier": {"charge_before": 1, "captures": "hole", "zero_phonon_line_eV": 2.73, "relaxation_energy_eV": 0.56, "mean_phonon_energy_meV": 52, "huang_rhys_factor": null, "classical_barrier_to_nonradiative_capture_eV": null, "emission_peak_if_radiative_eV": 2.17, "emission_width_at_300_K_eV": 0.46}}, "structure": {"cell": {"a": 7.765}, "sites": [["Sr", "8c", 0.25, 0.25, 0.25], ["Co", "4a", 0, 0, 0], ["Ta", "4b", 0.5, 0.5, 0.5], ["O", "24e", 0.2461, 0, 0]], "relaxed_in": "r²SCAN", "starting_structure": "a calculated one from the Open Quantum Materials Database"}, "ground_state": {"method": "r²SCAN", "program": "our DFT code", "energy_above_hull_meV_per_atom": 0, "magnetic_order": "none"}, "notes_on_the_results": {"notes": ["Charges from +3 to +1 were calculated, in a supercell of 60 atoms whose images lie 9.5 Å apart. There, at one mean-value k-point, away from Γ, VASP relaxed 13 defect structures with PBEsol, and then, with r²SCAN, the best at each charge that the defect held. A relaxation stops, often at its first step in the second functional, once it is predicted to gain under 4 meV more in the first or 8 meV in the second, and that gain is counted. One that runs out of steps may have up to 50 meV left. The size correction (after Kumagai and Oba) uses a static permittivity of 21.", "Aligned by the mean electrostatic potential, HSE06's valence-band top lies 1.56 eV below r²SCAN's, and its conduction-band bottom 0.79 eV above r²SCAN's, whose gap is 1.62 eV with the supercell's settings. These values leave out spin–orbit coupling, which narrows the ground state's gap by 0.03 eV. Unless it is said below, a deep level stays put while those edges move, so its depth changes by that edge's shift.", "The formation energies and levels are from single points in our DFT code with r²SCAN, at the same k-point, on the structures that VASP relaxed: the perfect cell's and the defect's at charges of +3, +2 and +1. The elements' energies are our DFT code's too, as the chemical potentials are. The structures, the spins, the orbitals that decide which states count, the band masses and the relaxation that follows a capture are VASP's. So are r²SCAN's own gap and band edges above, and the energy by which the perfect crystal traps a carrier, which therefore compares only roughly with the energies here.", "It isn't known whether the defect can turn negative.", "At a charge of +3, it has 6 O at 1.97 to 2.11 Å, where Sr had 12 O at 2.75 Å (of which 6 O are now 3.18 to 3.46 Å away), and lies 0.9 Å off the site. At a charge of +2, with three unpaired electrons and 87% of the atoms' spin on one Co, it has 6 O at 1.96 to 2.13 Å, where Sr had 12 O at 2.75 Å (of which 6 O are now 3.28 to 3.53 Å away), and lies 0.9 Å off the site. At a charge of +1, with two unpaired electrons and 81% of the atoms' spin on two Co, it has 6 O at 1.95 to 2.17 Å, where Sr had 12 O at 2.75 Å (of which 6 O are now 3.29 to 3.61 Å away), and lies 1.0 Å off the site, and 2 O atoms have moved 0.7 to 0.8 Å towards the defect's site.", "At a charge of +1 the defect can capture a hole from the valence-band top, which frees 2.73 eV. The atoms then move, by 2.2 amu^½ Å in mass-weighted distance, and give 0.56 eV to phonons, so the emission peaks at 2.17 eV. Of that relaxation, 0.23 eV is the correction for the cell's size, mostly for the ions' polarisation beyond it. The motion and its forces are only those within the cell. By the forces that set off that motion, the phonons' mean energy is 52 meV. That makes the band 0.40 eV wide at half its height in the cold, and 0.46 eV at 300 K. The classical barrier to capture and the Huang–Rhys factor are too sensitive to the small forces that were left on the initial structure to be given. Any error in HSE06's gap passes into these energies. Stiff modes rule the phonons' mean energy, so a Huang–Rhys factor made from it would be a lower bound. This isn't the light of a transition within Ta's own d or f shells, which wasn't calculated. The hole is taken from its band's edge, though by this method it first traps itself in this crystal, by 0.30 eV, which would lower the zero-phonon line by as much. In our tests in GaN, this method's emission peaks were 0.15 to 0.9 eV too low.", "At a charge of 0 no state was found that holds the electron tightly, but it may well trap itself on Co, so that charge's energy and levels aren't settled.", "These numbers aren't settled, and are only for information. With the Fermi level at the valence-band top, the formation energy came out at 7.44 eV or less at a charge of 0. A bound isn't a run's energy, but that of the next charge with a weakly bound carrier added.", "O₂ is taken as no richer than at 1000 K and 1 bar, and all else is at 0 K. With the Fermi level near enough to the valence-band top its energy may be below zero, and if so it would form until it had pushed the Fermi level back.", "Each charge's spin was chosen at a k-point that splits degenerate levels, and in PBEsol unless another came close there, so a higher one may be the true one. Only the nearest neighbours are listed, so longer bonds may be left out. The host's Co may turn high-spin beside a defect, which wasn't sought, so lower states may have been missed. HSE06 may make the gap of a non-magnetic compound of Co far too wide, as it does pyrite's by over 1 eV, so levels may lie nearer one edge or both than is given. The edges' error also passes into the formation energies of charged states, and of those with a shallow or localised carrier.", "At one or more charges, the potentials at the distant atoms, on which the correction for the supercell's size is aligned, disagree among themselves. So that correction is unusually uncertain there, and the values that it's likeliest to spoil aren't given."]}, "run_times": {"this_property": ["Our DFT code, r²SCAN single point (10 atoms, 5×5×5 k-mesh): 5 s on 4 vCPUs (AMD EPYC).", "Our DFT code, HSE06 single point with band energies (10 atoms, 5×5×5 k-mesh, bands at 1 k-point): 11 s on 16 vCPUs (AMD EPYC).", "Our DFT code, r²SCAN single point with band energies (10 atoms, 6×6×6 k-mesh, bands at 4 k-points): 6 s on 4 vCPUs (AMD EPYC).", "Our DFT code, r²SCAN DFPT Γ-point phonons, permittivity and Born charges with their ground state (10 atoms, 5×5×5 k-mesh, further k-points of its own for the field's response): 27 s on 16 vCPUs (AMD EPYC).", "pydefect, finite-size charge corrections, 19 runs: 2 to 4 s each on 4 vCPUs (AMD EPYC), summing to 61 s.", "Our DFT code, r²SCAN single point, 4 runs (60 atoms, 1 k-point): from 17 s (charged cell) to 3.1 min (spin-polarised, charged cell) on 4 vCPUs (Intel Xeon), summing to 5.9 min.", "Its runs, timed or not, include those on the perfect crystal, and any on an element, but not those behind its hull of competing phases."]}}